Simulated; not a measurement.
{"formula": "Ca2TiSnSi2O10", "space_group": "P-1", "property": "point defect", "of": {"defect": "Sb on Sn's site"}, "method": {"name": "HSE06 supercell at one k-point, with the atoms held where r²SCAN left them after a search in PBEsol, and corrected for its size", "program": "VASP 6.6.1, with our DFT code for the band gap and the permittivities, and pydefect 0.10.1 for the correction"}, "notes": ["Charges from +1 to −1 were calculated, in a supercell of 80 atoms whose images lie 10.1 Å apart. There, at one mean-value k-point, away from Γ, VASP relaxed eleven defect structures with PBEsol, and then, with r²SCAN, the best at each charge that the defect held. A relaxation stops, often at its first step in the second functional, once it is predicted to gain under 4 meV more in the first or 8 meV in the second, and that gain is counted. One that runs out of steps may have up to 50 meV left. The size correction (after Kumagai and Oba) uses a static permittivity of 11 to 21 by axis.", "VASP then ran HSE06 on three of the defect's structures and on the perfect cell, with the atoms held. Those are the states that were stable in r²SCAN or might become so, and the hybrid hasn't tested any other charge. The valence-band top is the perfect cell's highest level, moved by r²SCAN's step from its k-point to the true top, and the gap of 5.0 eV is HSE06's by our DFT code. These values leave out spin–orbit coupling, which hardly changes the ground state's gap.", "Only the nearest neighbours are listed, so longer bonds may be left out.", "The remaining notes are on the crystal's structure and ground state.", "In a wide-gap oxide of Ti, V, Nb, Ta, Mo or W, the gap in r²SCAN is typically 0 to 15% below the measured edge of absorption, by our tests."], "caution": "Some of these results are doubtful; see the notes after them.", "values": {"host_band_gap_eV": 5.05, "stable_charges": [1, 0, -1], "transition_levels": [{"charges": "+1/0", "above_valence_band_eV": 4.07, "below_conduction_band_eV": 0.98}, {"charges": "0/-1", "above_valence_band_eV": 4.87, "below_conduction_band_eV": 0.18}]}, "structure": {"cell": {"a": 5.462, "b": 5.534, "c": 7.132, "alpha": 104.47, "beta": 103.35, "gamma": 106.02}, "sites": [["Ca", "2i", 0.3334, 0.6666, 0.2245], ["Ti", "1a", 0, 0, 0], ["Sn", "1b", 0, 0, 0.5], ["Si", "2i", 0.3211, 0.6837, 0.7513], ["O", "2i", 0.0799, 0.9243, 0.2405], ["O", "2i", 0.1001, 0.6843, 0.8735], ["O", "2i", 0.2682, 0.3871, 0.5994], ["O", "2i", 0.3222, 0.8879, 0.6206], ["O", "2i", 0.386, 0.2418, 0.0783]], "relaxed_in": "r²SCAN", "starting_structure": "a calculated one from the Materials Project"}, "ground_state": {"method": "r²SCAN", "program": "our DFT code", "energy_above_hull_meV_per_atom": 1, "magnetic_order": "none"}, "notes_on_the_results": {"notes": ["As the Fermi level rises through the gap, the defect's charge goes from +1 to 0, then −1. (+1/0) lies 4.07 eV above the valence-band top and 0.98 eV below the conduction-band bottom. (0/−1) lies 4.87 eV above the valence-band top and 0.18 eV below the conduction-band bottom.", "Counting from the valence-band top, the study from r²SCAN's energies, in the same gap, has (+1/0) at 3.87 eV; (0/−1) unsettled at 4.96 eV. That study's energy at a charge of 0 isn't plain r²SCAN's, whose self-interaction tends to spread a carrier. The trapped electron's energy is taken from its orbital, as calculated in the same structure without that carrier.", "At a charge of +1, it has 6 O at 1.89 to 2.03 Å, where Sn had 6 O at 1.97 to 2.10 Å. At a charge of 0, with one unpaired electron and 94% of the atoms' spin on one Ti, it has 6 O at 1.89 to 2.04 Å, where Sn had 6 O at 1.97 to 2.10 Å. At a charge of −1, it has 6 O at 2.09 to 2.27 Å, where Sn had 6 O at 1.97 to 2.10 Å.", "With self-interaction taken out, the study in r²SCAN traps an electron 1.18 eV from the conduction-band bottom, at a charge of 0. Methods can differ by half an eV or more on such a carrier, even on one structure.", "In the study in r²SCAN, the last electron at a charge of −1 is bound hardly more deeply, if at all, than one that traps itself in the perfect crystal, which gains 0.92 eV with its self-interaction avoided. So it may belong or pass to the host, and that charge may not be stable. In such a compound of Ti, HSE06's gap may be too wide as well as too narrow, and the levels' depths err with it."], "on_the_method": {"known_error": "Twenty donors' levels were 0.13 eV from measured ones on average, but the eight deeper than 0.1 eV were 0.3 off and the worst 1.2."}}, "run_times": {"this_property": ["Our DFT code, r²SCAN single point (16 atoms, 60 k-points): 14 s on 4 vCPUs (Intel Xeon).", "Our DFT code, HSE06 single point with band energies (16 atoms, 36 k-points, bands at 6 k-points): 74 s on 16 vCPUs (AMD EPYC).", "Our DFT code, r²SCAN single point with band energies (16 atoms, 120 k-points, bands at 4 k-points): 10 s on 16 vCPUs (AMD EPYC).", "Our DFT code, r²SCAN DFPT Γ-point phonons, permittivity and Born charges with their ground state (16 atoms, 60 k-points, further k-points of its own for the field's response): 32 s on 16 vCPUs (AMD EPYC).", "pydefect, finite-size charge corrections, 18 runs: 2 to 4 s each on 4 vCPUs (AMD EPYC), summing to 44 s.", "Its runs, timed or not, include those on the perfect crystal, and the semilocal search for the defect's structures."]}}